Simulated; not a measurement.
{"formula": "Sr2CoPdO6", "space_group": "P-1", "property": "orbital make-up of the electronic states", "method": {"name": "r²SCAN+U (U = 2.3 eV on Co), with Löwdin's projections of the states", "program": "our DFT code", "known_error": "In our tests on eleven compounds of Cr to Ni, VASP's U, which acts on other orbitals than our DFT code's, gave the d states 1 to 9 points more of the valence edge, in one made the lowest empty state another band's, and moved the d states' centre up by up to 0.4 eV and the anion's p down by up to 0.6 in the five where those were compared, while another choice of orbitals often changes a share by 10 to 60% of itself."}, "notes": ["Our DFT code projects the states on free atoms' orbitals, made orthogonal by Löwdin's method, and our own script averages over energy, so counts and shares are approximate.", "A shell's centre is the mean energy of the middle 80% of its filled states, over all its element's atoms, and its marks are the means around their 10% and 90% points. Its count includes its share of the bonds, so a formally empty shell has one too.", "What a shell has below the lowest energy that is counted, as in the 2s bands of N, O and F, is left out, so its count can be short.", "Energies are from the Fermi level, and states are counted down to −12 eV. A shell may have gaps between its marks, so its centre is a mean and needn't be a level. Weight in a distant band can pull a mark far out, and the centre too.", "The U lowers the filled states of the shell that it acts on and raises the empty ones, so these figures depend on its size.", "Densities of states are of both spins, and are converged to about 5%, except beside narrow peaks and in dips. Those at the Fermi level are averaged over about 0.1 eV, so beside a steep edge they take in its tail.", "The rest of the states lies in shells that aren't named, such as most elements' outer s, or in no orbital, as between the atoms. Most metals' empty p shells aren't projected on, so their neighbours' counts and shares take in part of that weight.", "The empty d shell of Sr is projected on for the shares, and not for the counts.", "The d shell of Sr is wide enough to take in part of the neighbours' states, so its weight at the Fermi level can be too high.", "The remaining notes are on the crystal's structure and ground state.", "r²SCAN+U can choose the wrong magnetic order, or give one to a crystal that really has none."], "caution": "The crystal's structure or ground state is in some doubt; see the notes after the results.", "structure": {"cell": {"a": 5.457, "b": 5.6, "c": 5.49, "alpha": 59.4, "beta": 61.52, "gamma": 60.46}, "sites": [["Sr", "2i", 0.2528, 0.2464, 0.2492], ["Co", "1a", 0, 0, 0], ["Pd", "1h", 0.5, 0.5, 0.5], ["O", "2i", 0.1952, 0.3068, 0.7404], ["O", "2i", 0.2758, 0.7743, 0.7208], ["O", "2i", 0.2769, 0.7913, 0.2072]], "relaxed_in": "r²SCAN+U (U = 2.3 eV on Co)", "starting_structure": "a calculated one from the Alexandria database"}, "values": {"filled_shells": {"Co 3d": {"electrons_per_atom": 6.8, "centre_eV": -4.76, "lower_mark_eV": -6.8, "upper_mark_eV": -1.2}, "Pd 4d": {"electrons_per_atom": 7.7, "centre_eV": -4.15, "lower_mark_eV": -6.1, "upper_mark_eV": -0.5}, "O 2p": {"electrons_per_atom": 5.0, "centre_eV": -2.24, "lower_mark_eV": -5.5, "upper_mark_eV": -0.4}}, "states_at_the_fermi_level_per_eV_per_atom": 0.76, "mean_states_per_eV_per_atom_in_ranges_from_the_fermi_level": {"−1.5 to 0 eV": 1.09, "−0.3 to 0 eV": 0.94, "0 to 0.3 eV": 0.35, "0 to 1.5 eV": 0.13}, "shares_at_the_fermi_level_percent": {"O 2p": 69, "Pd 4d": 22, "Co 3d": 3, "Sr 4d": 3, "the rest": 2}, "states_at_the_fermi_level_per_eV_per_atom_of_its_element": {"Sr 4d": 0.1, "Co 3d": 0.24, "Pd 4d": 1.71, "O 2p": 0.88}}, "ground_state": {"method": "r²SCAN+U", "program": "our DFT code", "energy_above_hull_meV_per_atom": 71, "magnetic_order": "antiferromagnetic"}, "notes_on_the_results": {"notes": ["Within 1.5 eV of the Fermi level the density of states, per eV and atom and averaged over about 0.1 eV, is highest (1.20) at −0.50 eV. It stays above half of that from −2.03 to +0.08 eV, which reaches beyond those 1.5 eV. Unaveraged, it is under 0.002, as in a gap or a very light band, from about +0.28 to +0.88 eV.", "The remaining notes are on the crystal's structure and ground state.", "The electrons with a U may settle in several states, and this is the lowest that a search found in this cell.", "The crystal comes out as a metal with its U, which suits insulators: a U favours moments, and an order of charges or orbitals that would open a gap can be missed."]}, "run_times": {"this_property": ["Our DFT code, r²SCAN+U single point with density of states, 2 runs (20 atoms, 256 k-points, 1,568-point k-mesh for the density of states, spin-polarised): 8.8 to 9.4 min each on 16 vCPUs (AMD EPYC).", "Of these, the runs added for the analysis of the shells (methods run: r²SCAN+U) used 2.3 vCPU-hours.", "Of these, the runs added for the analysis of the Fermi level (methods run: r²SCAN+U) used 2.5 vCPU-hours.", "A calculation may also rest on runs that weren't added for it."]}}